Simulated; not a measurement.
{"formula": "Y2MoCrSi2C", "space_group": "Cm", "property": "surface energy and work function", "of": {"face": "(1 0 0)", "terminations": ["Y, with C at 0.71 Å beneath it as cut", "Si, with Mo at 0.57 Å beneath it as cut"]}, "method": {"name": "r²SCAN on a slab", "program": "dft", "known_error": "In our r²SCAN tests on four faces of Fe and Ni, work functions were 0.25 to 1.0 eV too low, and Fe's mean surface energy matched measurement; other magnets' are untested."}, "notes": ["The slab was started in the crystal's magnetic order, and no other was tried at the face.", "The surface stress is rough: in our test on one face of a metal, it went from 0.8 to 1.9 N/m with the mesh and the thickness.", "The moments are sizes, for each element's outermost atoms, however deep those lie. Each is within a sphere whose radius is about 0.4 of its atom's shortest bond, so a change in that bond at the face changes the value by that alone.", "The cut breaks 18.6 Y–Si (3.01 to 3.11 Å), 14.9 Y–Mo (3.22 to 3.24 Å), 3.7 Mo–C (2.02 Å), 3.7 Si–Si (2.50 Å) and 3.7 Y–Cr (3.34 Å) bonds per nm², for the two new faces together.", "The slab's two sides differ, so its energy and stress are their means, and any pair of numbers is in the order of the terminations.", "The slab is bare and stoichiometric. A learned potential (PET-OMat) chose its cut and starting positions, from which r²SCAN relaxed it, with its middle held. A reconstruction may have been missed, and no other thickness was tried.", "The remaining notes are on the crystal's structure and ground state.", "r²SCAN puts the magnetic metals Cr, Fe and Co too low in energy beside many of their compounds, so one that has been made can seem unstable, most of all where that element is among its competing phases.", "r²SCAN can give a metal moments that are too large, or that the real one lacks, and can choose the wrong order."], "caution": "The crystal's structure or ground state is in some doubt; see the notes after the results.", "values": {"mean_surface_energy_J_per_m2": 2.2, "work_function_eV": [2.33, 4.27], "mean_tensile_surface_stress_averaged_over_directions_N_per_m": 1.2, "outer_atoms_move_out_from_slab_middle_A": [{"Y": -0.19}, {"Si": -0.13}], "moment_within_spheres_of_topmost_atoms_μB": [{"Cr": 1.36}, {"Cr": 1.1}], "their_moment_within_spheres_in_the_crystal_μB": [{"Cr": 1.13}, {"Cr": 1.13}]}, "structure": {"cell": {"a": 10.856, "b": 3.795, "c": 7.067, "beta": 125.76}, "sites": [["Y", "2a", 0, 0, 0], ["Y", "2a", 0.1461, 0, 0.5878], ["Mo", "2a", 0.3676, 0, 0.2135], ["Cr", "2a", 0.7782, 0, 0.3727], ["Si", "2a", 0.4318, 0, 0.6195], ["Si", "2a", 0.7039, 0, 0.962], ["C", "2a", 0.5801, 0, 0.2973]], "relaxed_in": "r²SCAN", "starting_structure": "a calculated one from the Open Quantum Materials Database", "slab": {"atoms": 84, "thickness_A": 13.2, "surface_cell": {"a": 3.79, "b": 28.27, "gamma": 90.0}}}, "ground_state": {"method": "r²SCAN", "program": "dft", "energy_above_hull_meV_per_atom": 23, "magnetic_order": "antiferromagnetic", "kind_of_order_is_decided_in_this_method": false}, "notes_on_the_results": {"notes": ["Another cut of this face gives 1.98 J/m², as the mean of its two sides.", "The remaining notes are on the crystal's structure and ground state.", "The magnetic order is undecided, since the lowest states are too close to rank with confidence."]}, "run_times": {"this_property": ["The learned potential PET-OMat, first guess at the structure, which DFT may not use (28 atoms): 9 s on 4 vCPUs (AMD EPYC).", "The learned potential PET-OMat, screening and relaxations of candidate slabs, 4 runs: from 45 s (at most 96 atoms, 1 face) to 1.7 min (at most 158 atoms, 6 faces) on 16 vCPUs, summing to 5.1 min.", "r²SCAN relaxation in a fixed cell, 5 runs (spin-polarised, cell with vacuum): from 3.3 min (28 atoms, 100 k-points, 5 steps) to 19 min (84 atoms, 20 k-points, 9 steps) on 16 vCPUs (AMD EPYC), summing to 52 min.", "r²SCAN single point, 8 runs (spin-polarised): from 2.0 min (28 atoms, 450 k-points) to 11 min (84 atoms, 30 k-points, cell with vacuum) on 16 vCPUs, summing to 45 min.", "Together these used 27 vCPU-hours.", "These runs were for 5 cuts of its faces together."]}}